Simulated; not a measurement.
{"formula": "Tl6TeO12", "space_group": "R-3", "property": "Seebeck coefficient against doping and temperature", "of": {"carriers": "holes"}, "method": {"name": "Boltzmann equation at a constant relaxation time, on r²SCAN's bands with spin–orbit coupling", "program": "The DFT code and BoltzTraP2 26.3.1", "known_error": "In our tests on six undoped semimetals at 300 K, it had the wrong sign in four, and missed the measured coefficients by 9 to 177 μV/K. In later tests with the DFT code on ScAs and WSi₂, whose bands overlap by over 1 eV, it had the right signs, and missed their small coefficients by up to 7 μV/K. In our tests on 18 doped crystals with gaps under 1 eV in r²SCAN, it missed 76 measured coefficients by 24 μV/K in the median, and nine in ten by under 100."}, "notes": ["BoltzTraP2 interpolated the bands from 86 k-points that symmetry leaves distinct, and misses further points near the edges by about 3 meV.", "The undoped values hang on the gap, and the coefficient above all on the assumption that electrons and holes have the same relaxation time.", "Each mass is that of one parabolic band with as many holes and the same conductivity or Seebeck coefficient. Those are of the holes alone, and count the undoped crystal's own among them.", "The values without an axis are for grains of all orientations side by side.", "While one sign of carrier conducts, the coefficient depends on how the relaxation time changes with energy, and not on its length. The second set of values has scattering in proportion to the density of states, which in doped crystals missed measurements by more, nearly always falling short, and sometimes had the wrong sign.", "Doping only moves the Fermi level in the static crystal's bands, which is crude at 10²¹ per cm³. Phonon drag and polarons are left out, and whether the crystal can be so doped or so heated isn't calculated."], "caution": "Some of these results are doubtful; see the notes after them.", "values": {"net_doping_per_cm3": [1e+18, 1e+19, 1e+20, 1e+21], "seebeck_coefficient_microvolt_per_K": {"300 K": [-128, -114, 239, 182], "600 K": [-100, -102, -86, 170], "900 K": [-94, -95, -101, 34]}, "seebeck_coefficient_with_scattering_by_density_of_states_microvolt_per_K": {"300 K": [-108, -141, -260, -221], "600 K": [-71, -77, -114, -232], "900 K": [-58, -60, -79, -160]}, "seebeck_coefficient_by_axis_microvolt_per_K": {"a": {"300 K": [-132, -116, 244, 182], "600 K": [-102, -105, -89, 171], "900 K": [-95, -97, -103, 30]}, "c": {"300 K": [-121, -110, 229, 180], "600 K": [-95, -97, -80, 169], "900 K": [-90, -91, -96, 40]}}, "conductivity_over_relaxation_time_1e18_per_ohm_m_s": {"300 K": [0.75, 0.49, 0.45, 3.2], "600 K": [3.7, 3.4, 2.0, 2.4], "900 K": [7.5, 7.2, 5.3, 3.1]}, "conductivity_over_relaxation_time_by_axis_1e18_per_ohm_m_s": {"a": {"300 K": [0.71, 0.46, 0.43, 3.1], "600 K": [3.7, 3.3, 2.0, 2.4], "900 K": [7.6, 7.3, 5.4, 3.1]}, "c": {"300 K": [0.83, 0.55, 0.49, 3.4], "600 K": [3.7, 3.4, 2.1, 2.5], "900 K": [7.4, 7.1, 5.3, 3.2]}}, "undoped_seebeck_coefficient_microvolt_per_K": {"300 K": -126, "600 K": -100, "900 K": -93}, "undoped_seebeck_coefficient_with_scattering_by_density_of_states_microvolt_per_K": {"300 K": -104, "600 K": -71, "900 K": -58}, "undoped_seebeck_coefficient_by_axis_microvolt_per_K": {"a": {"300 K": -130, "600 K": -102, "900 K": -95}, "c": {"300 K": -120, "600 K": -95, "900 K": -90}}, "undoped_conductivity_over_relaxation_time_1e18_per_ohm_m_s": {"300 K": 0.8, "600 K": 3.7, "900 K": 7.6}, "undoped_conductivity_over_relaxation_time_by_axis_1e18_per_ohm_m_s": {"a": {"300 K": 0.76, "600 K": 3.7, "900 K": 7.6}, "c": {"300 K": 0.89, "600 K": 3.7, "900 K": 7.4}}, "undoped_carriers_of_each_sign_per_cm3": {"300 K": 4.6e+18, "600 K": 2.4e+19, "900 K": 5.3e+19}, "fermi_level_below_the_valence_band_top_eV": {"300 K": [-0.13, -0.1, -0.05, 0.02], "600 K": [-0.24, -0.23, -0.16, -0.04], "900 K": [-0.35, -0.34, -0.28, -0.11]}, "conductivity_mass_in_electron_masses": {"300 K": [7.6, 7.6, 7.7, 8.9], "600 K": [13, 13, 13, 14], "900 K": [18, 18, 18, 18]}, "seebeck_mass_in_electron_masses": {"300 K": [8.2, 8.2, 8.2, 8.3], "600 K": [7.2, 7.2, 7.2, 7.0], "900 K": [6.3, 6.3, 6.3, 6.2]}, "highest_power_factor_over_relaxation_time_1e10_W_per_m_K2_s": {"300 K": 11, "600 K": 7.0, "900 K": 0.35}, "doping_at_that_power_factor_per_cm3": {"300 K": 1e+21, "600 K": 1e+21, "900 K": 1e+21}, "seebeck_coefficient_at_that_power_factor_microvolt_per_K": {"300 K": 182, "600 K": 170, "900 K": 34}, "gap_of_these_bands_eV": 0.08}, "structure": {"cell": {"a": 9.711, "c": 9.519}, "sites": [["Tl", "18f", 0.0445, 0.2581, 0.6509], ["Te", "3a", 0, 0, 0], ["O", "18f", 0.0226, 0.2244, 0.399], ["O", "18f", 0.0387, 0.1833, 0.8885]], "relaxed_in": "r²SCAN", "starting_structure": "a measured one from the Crystallography Open Database"}, "ground_state": {"method": "r²SCAN", "program": "dft", "energy_above_hull_meV_per_atom": 0, "magnetic_order": "none"}, "notes_on_the_results": {"notes": ["The undoped crystal's own electrons and holes change the coefficient by 10 μV/K or more up to 10²⁰ per cm³ at 300 K, up to 10²¹ at 600 K and up to 10²¹ at 900 K, and the second set's often at heavier doping and lower temperature too. Those values, of which some even have their sign reversed, hang on the gap, and on giving electrons and holes the same relaxation time. r²SCAN usually makes a gap too narrow. HSE06 gives these bands a gap of 0.81 eV.", "The holes are so heavy that they may hop rather than move in bands, which the calculation assumes.", "The bands have a gap of 0.08 eV, against a gap of 0.07 eV without spin–orbit coupling. A narrow gap or an overlap can change much with the method, and these results with it.", "Within 0.3 eV of their top, the valence bands have maxima at Γ (one valley), at Γ (one valley, 0.03 eV lower), at Γ (one valley, 0.07 eV lower), at a point near k = (0.55, −0.37, 0.32) (6 valleys, 0.25 eV lower) and further off at other points. Here k is in the reciprocal axes of the conventional cell. Valleys with a barrier of under 15 meV between them count as one.", "The highest power factor is sought among the dopings of 10¹⁷ to 10²¹ per cm³ that give the coefficient the carriers' own sign, and leave the Fermi level within 0.5 eV of the gap. At 300, 600 and 900 K it is still rising at one of those limits. At 900 K its coefficient is under 100 μV/K in size, so the carriers' own conduction of heat would leave a poor thermoelectric.", "The remaining notes are on the crystal's structure and ground state.", "In r²SCAN, a gap as narrow as this crystal's is often half the real one, or less."]}, "run_times": {"this_property": ["r²SCAN+SOC single point with band energies, 4 runs (19 atoms, 250 k-points): from 27 s (bands at 15 k-points) to 38 s (bands at 28 k-points) on 16 vCPUs (AMD EPYC), summing to 2.3 min.", "BoltzTraP2, band interpolation and Boltzmann transport (19 atoms, 15 bands, 86 irreducible k-points): 9 s on 4 vCPUs (AMD EPYC).", "BoltzTraP2, band interpolation and search for valleys (19 atoms, 15 bands, 86 irreducible k-points): 7 s on 4 vCPUs (AMD EPYC).", "Together these used 37 vCPU-minutes."]}}